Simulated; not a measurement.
{"formula": "CuH10C10P2O2I", "space_group": "C2", "property": "Seebeck coefficient against doping and temperature", "of": {"carriers": "electrons"}, "method": {"name": "Boltzmann equation at a constant relaxation time, on r²SCAN's bands with spin–orbit coupling and without rVV10", "program": "The DFT code and BoltzTraP2 26.3.1", "known_error": "In our only tests with gaps over 1 eV in r²SCAN, on three oxides and TiCoSb, whose gaps reach 2.2 eV, it fell short of all 14 measured coefficients, typically by a third. Our checks add no k-points between the lines that a note describes, so a value can occasionally be off by several times what they show, above all where many bands cross near an edge, as in a supercell."}, "notes": ["Each mass is that of one parabolic band with as many electrons and the same conductivity or Seebeck coefficient.", "The values without an axis are for grains of all orientations side by side. In so low a symmetry the axes are the conductivity's principal ones, which are found anew at each doping and temperature.", "While one sign of carrier conducts, the coefficient depends on how the relaxation time changes with energy, and not on its length. The second set of values has scattering in proportion to the density of states, which in doped crystals missed measurements by more, nearly always falling short, and sometimes had the wrong sign.", "The highest power factor is sought among the dopings of 10¹⁷ to 10²¹ per cm³ that give the coefficient the carriers' own sign, and leave the Fermi level within 0.5 eV of the gap.", "Doping only moves the Fermi level in the static crystal's bands, which is crude at 10²¹ per cm³. Phonon drag and polarons are left out, and whether the crystal can be so doped or so heated isn't calculated.", "The remaining notes are on the crystal's structure and ground state.", "r²SCAN binds monovalent Cu in halides too weakly against divalent Cu and the metal, by 0.3 to 0.5 eV for each Cu atom in our tests against measurement. So it makes the real CuCl, CuBr and CuI unstable, and halides with less Cu too stable.", "r²SCAN+rVV10 puts Cu's and Ag's filled d levels too high, so such a compound's gap is typically 0.6 to 1.1 eV too narrow, and can close."], "structure": {"cell": {"a": 21.268, "b": 7.343, "c": 4.028, "beta": 91.37}, "sites": [["Cu", "2a", 0, 0.0002, 0], ["H", "4c", 0.0609, 0.4568, 0.1776], ["H", "4c", 0.12, 0.8647, 0.6324], ["H", "4c", 0.1587, 0.6186, 0.0729], ["H", "4c", 0.2458, 0.1655, 0.604], ["H", "4c", 0.2475, 0.4727, 0.809], ["C", "4c", 0.0986, 0.3865, 0.0533], ["C", "4c", 0.1538, 0.0985, 0.7557], ["C", "4c", 0.1542, 0.4774, 0.9945], ["C", "4c", 0.2045, 0.2165, 0.7267], ["C", "4c", 0.2049, 0.3948, 0.8417], ["P", "4c", 0.0849, 0.1631, 0.9502], ["O", "4c", 0.1604, 0.9279, 0.6308], ["I", "2b", 0, 0.7652, 0.5]], "relaxed_in": "r²SCAN+rVV10", "starting_structure": "a measured one from the Crystallography Open Database"}, "values": {"net_doping_per_cm3": [1e+18, 1e+19, 1e+20, 1e+21], "seebeck_coefficient_microvolt_per_K": {"300 K": [-668, -469, -271, -83], "600 K": [-722, -524, -325, -127], "900 K": [-750, -552, -353, -154]}, "seebeck_coefficient_with_scattering_by_density_of_states_microvolt_per_K": {"300 K": [-655, -456, -259, -86], "600 K": [-723, -524, -327, -135], "900 K": [-750, -552, -353, -152]}, "seebeck_coefficient_by_axis_microvolt_per_K": {"best conducting": {"300 K": [-685, -487, -289, -103], "600 K": [-743, -545, -346, -147], "900 K": [-766, -568, -369, -166]}, "second": {"300 K": [-636, -438, -238, -27], "600 K": [-670, -472, -272, -134], "900 K": [-764, -565, -366, -166]}, "third": {"300 K": [-691, -493, -295, -99], "600 K": [-737, -538, -339, -58], "900 K": [-693, -495, -295, -87]}}, "conductivity_over_relaxation_time_1e18_per_ohm_m_s": {"300 K": [0.0067, 0.067, 0.66, 5.6], "600 K": [0.0056, 0.056, 0.55, 4.9], "900 K": [0.0049, 0.049, 0.48, 4.4]}, "conductivity_over_relaxation_time_by_axis_1e18_per_ohm_m_s": {"best conducting": {"300 K": [0.0085, 0.085, 0.85, 8.5], "600 K": [0.0083, 0.083, 0.83, 8.3], "900 K": [0.0079, 0.079, 0.79, 7.7]}, "second": {"300 K": [0.0077, 0.077, 0.74, 4.2], "600 K": [0.0046, 0.046, 0.44, 3.7], "900 K": [0.0036, 0.036, 0.36, 3.4]}, "third": {"300 K": [0.004, 0.04, 0.4, 4.2], "600 K": [0.0039, 0.039, 0.39, 2.8], "900 K": [0.0031, 0.031, 0.3, 2.1]}}, "fermi_level_above_the_conduction_band_bottom_eV": {"300 K": [-0.15, -0.09, -0.03, 0.07], "600 K": [-0.34, -0.22, -0.1, 0.05], "900 K": [-0.54, -0.36, -0.18, 0.03]}, "conductivity_mass_in_electron_masses": {"300 K": [4.2, 4.2, 4.3, 5.0], "600 K": [5.0, 5.0, 5.1, 5.7], "900 K": [5.8, 5.8, 5.8, 6.4]}, "seebeck_mass_in_electron_masses": {"300 K": [3.9, 3.8, 3.8, 2.9], "600 K": [2.9, 2.9, 2.9, 2.4], "900 K": [2.4, 2.4, 2.4, 2.1]}, "highest_power_factor_over_relaxation_time_1e10_W_per_m_K2_s": {"300 K": 6.1, "600 K": 9.1, "900 K": 11}, "doping_at_that_power_factor_per_cm3": {"300 K": 3e+20, "600 K": 5e+20, "900 K": 7e+20}, "seebeck_coefficient_at_that_power_factor_microvolt_per_K": {"300 K": -177, "600 K": -186, "900 K": -187}, "gap_of_these_bands_eV": 2.26}, "ground_state": {"method": "r²SCAN+rVV10", "program": "dft", "energy_above_hull_meV_per_atom": 258, "magnetic_order": "none"}, "notes_on_the_results": {"notes": ["The bands have a gap of 2.26 eV, against a gap of 2.30 eV without spin–orbit coupling.", "Within 0.3 eV of their bottom, the conduction bands have minima at the zone-boundary point k = (0.5, 0.5, −0.5) (one valley) and at the zone-boundary point k = (1, 0, −0.5) (one valley, 0.25 eV higher). Here k is in the reciprocal axes of the conventional cell. Valleys with a barrier of under 15 meV between them count as one. Where two bands cross, the interpolation can make the crossing look like a valley.", "The sums count the calculated bands' states within 1.2 eV of the band edges, with BoltzTraP2's limit on the Fermi function's argument (fd._FD_XMAX) set to 60. For the second set, our script finds the mean squared velocity at each energy in bins of 0.005 meV, on up to eight randomly shifted k-meshes.", "BoltzTraP2 interpolated the bands from 930 k-points that symmetry leaves distinct, and misses further points near the edges by about 1 meV. The crystal's lattice planes lie up to 10.6 Å apart, so each k-point near a band edge was put on a line of 16 across the zone, at right angles to those planes. As a check, the sums were repeated with lines of half as many, and with a Fourier series that is smoother from one line to the next, each time with other random shifts. That changes the given tables of Seebeck coefficients and conductivities by 1% or less, with a coefficient's size taken as at least 86 μV/K and at most 500."]}, "run_times": {"this_property": ["r²SCAN single point (26 atoms, 30 k-points): 16 s on 4 vCPUs (AMD EPYC).", "r²SCAN single point (26 atoms, 120 k-points): 18 s on 16 vCPUs (AMD EPYC).", "r²SCAN single point with band energies, 2 runs (26 atoms, 30 k-points): 10 s (bands at 21 k-points) and 14 s (bands at 67 k-points) on 16 vCPUs (AMD EPYC).", "r²SCAN+SOC single point with band energies, 3 runs (26 atoms, 30 k-points): from 30 s (bands at 39 k-points) to 92 s (bands at 148 k-points) on 16 vCPUs (AMD EPYC), summing to 2.9 min.", "r²SCAN+SOC single point with band energies, 3 runs (26 atoms, 30 k-points): from 5.1 min (bands at 237 k-points) to 9.8 min (bands at 238 k-points) on 16 vCPUs (Intel Xeon), summing to 23 min.", "BoltzTraP2, band interpolation and Boltzmann transport, 3 runs (26 atoms, 18 bands): from 14 s (470 irreducible k-points) to 24 s (930 irreducible k-points) on 4 vCPUs (Intel Xeon), summing to 60 s.", "BoltzTraP2, band interpolation and search for valleys (26 atoms, 18 bands, 224 irreducible k-points): 2 s on 4 vCPUs (Intel Xeon).", "Together these used 7.3 vCPU-hours."]}}